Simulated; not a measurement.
{"formula": "YbY2Te3", "space_group": "P-3m1", "property": "relaxed structure and formation energy", "method": {"name": "r²SCAN+rVV10", "program": "our DFT code", "known_error": "On compounds with a large volume per atom in our tests, it missed measured formation enthalpies by 0.06 eV per atom and volumes by 1.7% on average. Its competing phases and elements may have used any of our builds. Put on one zero, their energies agreed within 0.13 meV per atom in nine of ten, but about one magnetic run in fifty ended in another state."}, "notes": ["A learned potential took the relaxation's first steps, and DFT finished it. No distortion of lower symmetry was looked for, except any that an order of spins or orbitals brings, so the crystal may be unstable against one.", "The values with spin–orbit coupling rest on a further run, with no atom moved. All the others leave it out. In our tests on six compounds, our DFT code and VASP differed by 0.01 eV per atom on average in the coupling's effect on the formation energy.", "The hull is built from a list of measured and predicted phases of these elements, in the same method. Most of those were relaxed by a learned potential and then loosely by DFT, which in a few left the potential's cell as it was.", "In our tests the cohesive energies of 22 transition metals missed by 0.4 eV per atom on average, and a compound carries its elements' errors in proportion.", "The states at the Fermi level are averaged over about 0.1 eV.", "A label such as Te1 counts that element's sites, in the structure's order.", "The formation energy is relative to fcc Yb, hcp Y (ferromagnetic in r²SCAN+rVV10, unlike the real metal; the moments lower that metal by about 40 meV per Y atom) and trigonal Te.", "Our list of phases has no other structure of this formula, so none was compared.", "r²SCAN binds trivalent Yb too weakly, by about 0.6 eV for each Yb atom beyond its usual error, and divalent YbCl₂ by 0.4, in our tests against measurement. It also puts Yb's filled 4f levels too high, which narrows the gap of a compound of divalent Yb or closes it."], "values": {"formation_energy_eV_per_atom": -1.654, "energy_above_hull_meV_per_atom": 11, "cohesive_energy_eV_per_atom": 4.73, "band_gap_eV": 0.0, "states_at_fermi_level_per_eV_per_atom": 0.45, "unenhanced_sommerfeld_coefficient_mJ_per_K2_per_mol_of_atoms": 1.05, "density_g_per_cm3": 6.96, "volume_Å3_per_atom": 29.19, "magnetic_order": "none", "formation_energy_with_spin_orbit_eV_per_atom": -1.634, "band_gap_with_spin_orbit_eV": 0.0, "states_at_fermi_level_with_spin_orbit_per_eV_per_atom": 0.5, "dimensions_of_bonding": 3, "is_polar": false, "nearest_neighbours_Å": {"Y–Te": 3.04, "Yb–Te": 3.09}, "neighbours": {"Yb": "6 Te at 3.09 Å [YbTe₆ octahedron]", "Y": "6 Te (3 at 3.04 and 3 at 3.11 Å) [YTe₆ octahedron]", "Te1": "6 Y at 3.04 Å", "Te2": "3 Yb at 3.09 Å and 3 Y at 3.11 Å"}, "lowest_mixture_of_other_formulas": [{"formula": "YTe", "space_group": "P6_3/mmc", "share_of_atoms": 0.667, "formation_energy_eV_per_atom": -1.578, "structure_is_by_analogy": true}, {"formula": "YbTe", "space_group": "Fm-3m", "share_of_atoms": 0.333, "formation_energy_eV_per_atom": -1.84, "structure_is_from": "the Materials Project"}], "energy_above_that_mixture_meV_per_atom": 11}, "structure": {"cell": {"a": 4.364, "c": 10.62}, "sites": [["Yb", "1a", 0, 0, 0], ["Y", "2d", "1/3", "2/3", 0.3399], ["Te", "1b", 0, 0, 0.5], ["Te", "2d", "1/3", "2/3", 0.832]], "relaxed_in": "r²SCAN+rVV10", "before_relaxation": {"source": "a calculated one from the Open Quantum Materials Database", "space_group": "P-3m1", "cell": {"a": 4.403, "c": 10.733}, "sites": [["Yb", "1a", 0, 0, 0], ["Y", "2d", "1/3", "2/3", 0.3436], ["Te", "1b", 0, 0, 0.5], ["Te", "2d", "1/3", "2/3", 0.8298]]}}, "notes_on_the_results": {"notes": ["Through its 6 Te, Yb shares edges with 6 Yb and 6 Y, and corners with 6 Y. Through its 6 Te, Y shares edges with 3 Yb and 9 Y, and corners with 3 Yb and 3 Y (Y–Te–Y 180°).", "The YTe in the mixture lies 35 meV per atom below a measured form, which is in space group Fm-3m (COD 9008769).", "No lower state came from starting with parallel or opposed spins."]}, "run_times": {"relaxation_and_ground_state": ["The learned potential PET-MAD, first guess at the structure, which DFT may not use (6 atoms): 12 s on 4 vCPUs (AMD EPYC).", "Our DFT code, r²SCAN+rVV10 single point, 8 runs (6 atoms): from 8 s (243 k-points, light settings) to 21 s (243 k-points, spin-polarised, light settings) on 4 vCPUs (Intel Xeon), summing to 1.9 min.", "Our DFT code, r²SCAN+rVV10 single point, 4 runs (12 atoms, 128 k-points, spin-polarised, light settings): 8 to 28 s each on 16 vCPUs, summing to 70 s.", "Our DFT code, r²SCAN+rVV10 relaxation (6 atoms, 243 k-points, 7 steps): 7 s on 16 vCPUs (AMD EPYC).", "Our DFT code, r²SCAN+rVV10 single point with band energies (6 atoms, 243 k-points, bands at 139 k-points): 8 s on 16 vCPUs (Intel Xeon).", "Our DFT code, r²SCAN+rVV10 single point with density of states (6 atoms, 144 k-points, 1,152-point k-mesh for the density of states): 13 s on 4 vCPUs (Intel Xeon).", "Our DFT code, r²SCAN+rVV10+SOC single point with density of states (6 atoms, 144 k-points, 1,152-point k-mesh for the density of states): 19 s on 16 vCPUs (Intel Xeon).", "Together these used 37 vCPU-minutes."]}}